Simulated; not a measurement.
{"reaction": "[Ir(OH)₆]²⁻ + H⁺ + e⁻ ⇌ [Ir(OH)₅(H₂O)]²⁻", "what": "Reduction of Ir(IV) with only water's ligands, at a net charge of −2, to Ir(III), with a proton for each electron", "about": "An equilibrium in water at 25 °C and infinite dilution, of the sort that decides what wet etches, cleans and polishes dissolve and keep in solution. A complex here has one central atom, and is given in its lowest form found, with whatever number of bound waters that has. Ions and ligands are crossed to fill series, so many of these species would really precipitate, polymerise or react further, or form too slowly to be seen, and none of that is considered.", "series": ["Reduction of M(IV) with only water's ligands, at a net charge of −2, to M(III), with a proton for each electron", "Reduction of Ir(IV) with only water's ligands, at a net charge of q, to Ir(III), with a proton for each electron"], "method": {"solvent": "There are two models of the water, both inside a continuum. The fuller one gives each solute 12 explicit outer waters, beyond any that are bound to its centre. The other has no outer waters. The continuum has no hydrogen bonds, and hydrates small or highly charged ions too weakly, so without outer waters a reaction that neutralises charge is often too favourable by many powers of ten.", "structures": "The learned potential OrbMol-v2, with a cheap continuum and corrections from DFT, searched the number of bound waters, the donors, the protons' places, the shape and the conformation. The lowest forms were then relaxed in B3LYP-D4 by PySCF, in C-PCM water with SMD's radii, with def2-SVP on H to F, def2-TZVP on heavier atoms (less the main groups' f functions), and diffuse functions on N, chalcogens and halogens. They were ranked by their free energy in ωB97M-V, the main method, less 8 kJ/mol for each bound water, which is our estimate of its gain from outer waters. The lowest was given outer waters, as were any close second and any likely form with one or two more bound waters, which may last only among outer ones. The lowest of those was then taken, by that method and the potential's vibrations, or by DFT's own where those were in doubt. It's used in every method. The model with no outer waters uses the form from which that cluster was begun, which needn't be its own lowest. Except under its clusters, a species is described below as it is with no outer waters.", "outer_waters": "The learned potential searched about 250 arrangements of the outer waters on that form, and B3LYP-D4 relaxed the whole of the likeliest cluster in which the solute keeps its protons and ligands. Its vibrations are from one-sided differences of DFT's forces, less the potential's estimate of their anharmonic error. A solute X has the chemical potential of X(H₂O)₁₂, less that of (H₂O)₁₂ at a twelfth of the liquid's concentration. One minimum so stands for the liquid's many arrangements. Bound waters may come off as it relaxes, which leaves more than 12 outer ones, and those further ones are subtracted at water's own chemical potential. The solute's conformation isn't searched again among the waters, so it may keep an inner hydrogen bond that they would really open. A free ligand, or an ion with only water's ligands, usually has the mean of two or three independent searches. Any CCSD(T) value with outer waters is ωB97M-V's, plus what CCSD(T) changes in the reaction without them, in which each proton is for this counted as H₃O⁺ less H₂O. There is none if a species has another form among the waters.", "free_energies": "All methods share the terms for nuclear motion: a rigid rotor with B3LYP-D4's unscaled harmonic vibrations, from differences of its forces, with Grimme's free-rotor entropy for modes under about 100 cm⁻¹. Small imaginary wavenumbers, which waters' nearly free turns often give, count as real. The terms include the spin's multiplicity and the symmetry number, which for a complex and its clusters is that of its donors on the nearest ideal polyhedron, halved if it's chiral and its ligand isn't. A linear complex has the whole molecule's, if that is larger. Other forms, conformers and orbital degeneracy aren't counted. Solutes are at 1 mol/L, and water is the pure liquid.", "stand_ins": "So it searched again, with a closed-shell element standing in for the centre, for the forms and outer waters of [Ir(OH)₆]²⁻, and for the forms and outer waters of [Ir(OH)₅(H₂O)]²⁻. DFT relaxed both results with the real element, and the second was taken if it was clearly lower or a new form.", "energies": "Final energies are single points by PySCF, in the def2-TZVPD basis with density fitting, in SMD's continuum of water at 25 °C, with SMD18's radii for Br and I and at least 2 Å for each metal. Elements past Kr have def2's scalar-relativistic core potentials, and there is no other relativity, no spin–orbit coupling and no counterpoise correction. The second continuum is C-PCM, with 1.2 times the van der Waals radii (1.32 Å for H, and at least 2.4 Å for metals) and no surface tensions. The values in a vacuum are on the same structures. There most ions with two or more negative charges don't bind their last electrons, which only the basis holds in. Open shells are unrestricted. Several fillings of the centre's open shell were tried where its levels lie close.", "water": "With outer waters, a water molecule's chemical potential is the step from (H₂O)₁₂ to (H₂O)₁₃, by the means of about 16 searches of each. Without them, it's that of one molecule in the continuum, at 55.34 mol/L.", "electrons": "The electron is at the standard hydrogen electrode, with H₂ gas at 1 bar calculated in the same method.", "properties": "Charges, spins and Wiberg's bond orders are of ωB97M-V's orbitals in SMD, in intrinsic atomic orbitals that are built on the free atoms' Hartree–Fock orbitals. The frontier levels are that calculation's too, where the lowest empty one is often a diffuse state, and the dipole is about the centre of mass.", "tests": "Of 464 species that were searched again with twice the starts, 13 came out over 14 kJ/mol lower with outer waters, which is 2.5 powers of ten in a constant, and 13 as much higher. The largest fall was 25 kJ/mol. Of 925 searches of outer waters on ions that had several, 1 ended over 25 kJ/mol above their middle one, or the lower of two. Such a stray is left out, but wouldn't be noticed in a complex with a ligand, which nearly always has only one. In 189 reactions with no outer waters, ωB97M-V/def2-QZVPPD was 2.9 kJ/mol from the main method on average (4.2% of their free energies' mean size). In 189 reactions with no outer waters, ωB97M-V by Psi4 was 0.9 kJ/mol from the main method on average (1.3% of their free energies' mean size).", "runs": "The runs below include those on rival forms, whose warnings needn't apply to the forms that are used."}, "results": [{"model": "with 12 outer waters", "equation": "[Ir(OH)₆]²⁻ + H⁺ + e⁻ ⇌ [Ir(OH)₅(H₂O)]²⁻", "known_error": "Against 76 potentials that were measured, or follow from measured constants, ωB97M-V's values with 12 outer waters were 0.20 V off on average (34% of their mean size), with a mean error of +0.12. The other methods' average misses were: PBE0-D3(BJ) 0.19, r²SCAN-D4 0.31, CCSD(T) 0.08 (on 12). Between like-charged cases that differ only in the ion or the ligand, the 104 changes were off by 35% of their measured mean size, and 96% of the 83 of 0.2 V or more had the right sign. Within one oxidation state, the 46 changes were off by 14% of their measured mean size, and 100% of the 35 of 0.2 V or more had the right sign. The check of ωB97M-V, whose marks were 0.3 V, 50% and 85%, was passed. For the 2 with this case's charges, the mean error was −0.12. For the 47 with only water's ligands, the mean error was +0.14, with a standard deviation of 0.27. Too few have this ion to give an error for those.", "scatter": "Independent searches of one solute's outer waters scatter by about 6 kJ/mol, which here is a standard deviation of about 0.05 in the value.", "standard potential against the hydrogen electrode, in V": {"ωB97M-V": 0.65, "PBE0-D3(BJ)": 0.47, "r²SCAN-D4": 0.15}, "agreement": "The 3 methods agree in sign, and span 0.50, or 77% of ωB97M-V's value. They share the structures and the model of the water, whose errors aren't in that spread."}, {"model": "with no outer waters", "equation": "[Ir(OH)₆]²⁻ + H⁺ + e⁻ ⇌ [Ir(OH)₅(H₂O)]²⁻", "known_error": "Against 76 potentials that were measured, or follow from measured constants, ωB97M-V's values with no outer waters were 0.47 V off on average (83% of their mean size), with a mean error of +0.43. The other methods' average misses were: PBE0-D3(BJ) 0.36, r²SCAN-D4 0.27, LC-ωPBE-D3(BJ) 0.44, CCSD(T) 0.29 (on 12). Between like-charged cases that differ only in the ion or the ligand, the 104 changes were off by 29% of their measured mean size, and 99% of the 83 of 0.2 V or more had the right sign. Within one oxidation state, the 46 changes were off by 18% of their measured mean size, and 100% of the 35 of 0.2 V or more had the right sign. The check of ωB97M-V, whose marks were 0.3 V, 50% and 85%, was missed. For the 2 with this case's charges, the mean error was −0.19. For the 47 with only water's ligands, the mean error was +0.43, with a standard deviation of 0.37. Too few have this ion to give an error for those.", "standard potential against the hydrogen electrode, in V": {"ωB97M-V": 0.23, "PBE0-D3(BJ)": -0.04, "r²SCAN-D4": -0.36, "LC-ωPBE-D3(BJ)": 0.06}, "agreement": "The 4 methods differ in sign, and span 0.59, or 257% of ωB97M-V's value. They share the structures and the model of the water, whose errors aren't in that spread.", "in_another_continuum": {"ωB97M-V in C-PCM": 0.05}}], "change_per_unit_of_pH_V": -0.059, "free_energy's_parts_kJ_per_mol, with H₂ as the reductant": {"ωB97M-V energy in a vacuum": 14.4, "ωB97M-V SMD solvation": -54.1, "B3LYP-D4 nuclear motion, with spin and symmetry": 17.1, "total with no outer waters": -22.6, "ωB97M-V change to the model with outer waters": -40.4, "total with 12 outer waters": -63.0}, "species": [{"species": "[Ir(OH)₆]²⁻", "spin": "doublet", "spins_tried": ["doublet"], "ωB97M-V_⟨S²⟩": 0.752, "coordination_number": 6, "shape": "octahedral", "bonds_to_the_centre": [{"donor": "OH", "B3LYP-D4_lengths_Å": [1.999, 1.999, 2.0, 2.0, 2.061, 2.061], "ωB97M-V_bond_orders": [0.54, 0.54, 0.54, 0.54, 0.44, 0.44]}], "ωB97M-V_charges_e": {"Ir": 1.68, "OH, on average": -0.61}, "ωB97M-V_spin_on_the_centre": 0.78, "most_positive_proton": {"on": "O", "ωB97M-V_charge_e": 0.369, "B3LYP-D4_bond_length_Å": 0.97}, "ωB97M-V_levels_eV": {"highest filled": -8.382, "lowest empty": -0.1}, "ωB97M-V_dipole_D": 2.74, "ωB97M-V_SMD_solvation_energy_kJ_per_mol": -937.6, "B3LYP-D4_zero_point_energy_kJ_per_mol": 208.0, "B3LYP-D4_symmetric_stretch_of_the_bonds_to_the_centre_cm⁻¹": 589, "symmetry_number": 24, "searched": {"relaxations by the learned potential": 528, "constitutions ranked by DFT": 9, "forms that DFT began to relax": 17}, "B3LYP-D4_harmonic_wavenumbers_cm⁻¹": "152 158 202 206 207 214 219 235 237 252 262 303 306 409 411 476 489 491 501 524 589 870 872 879 881 921 932 3751 3752 3754 3756 3784 3785", "B3LYP-D4_atoms_Å": "Ir 0.000 0.000 0.000; O -1.316 -1.362 -0.813; O 1.469 -1.357 -0.033; O -0.559 -0.644 1.809; O -1.416 1.410 0.065; O 1.335 1.320 0.849; O 0.505 0.594 -1.841; H -2.226 1.024 -0.303; H 1.106 -2.161 -0.437; H 0.861 2.153 0.991; H 1.170 1.294 -1.747; H -1.269 -1.264 -1.775; H -0.060 -0.129 2.463", "its_clusters_with_outer_waters": [{"hydrogen_bonds_given_to_the_outer_waters": 3, "hydrogen_bonds_taken_from_them": 10, "ωB97M-V_charge_on_them_e": -0.84, "B3LYP-D4_bonds_to_the_centre_Å": {"OH": [1.982, 1.988, 2.004, 2.012, 2.055, 2.062]}, "ωB97M-V_chemical_potential_less_that_with_no_outer_waters_kJ_per_mol": -60.5}, {"hydrogen_bonds_given_to_the_outer_waters": 5, "hydrogen_bonds_taken_from_them": 10, "ωB97M-V_charge_on_them_e": -0.8, "B3LYP-D4_bonds_to_the_centre_Å": {"OH": [1.986, 1.989, 2.005, 2.009, 2.063, 2.065]}, "ωB97M-V_chemical_potential_less_that_with_no_outer_waters_kJ_per_mol": -48.5}, {"hydrogen_bonds_given_to_the_outer_waters": 5, "hydrogen_bonds_taken_from_them": 9, "ωB97M-V_charge_on_them_e": -0.71, "B3LYP-D4_bonds_to_the_centre_Å": {"OH": [1.989, 1.989, 2.001, 2.009, 2.06, 2.068]}, "ωB97M-V_chemical_potential_less_that_with_no_outer_waters_kJ_per_mol": -44.0}], "the_first_cluster's_B3LYP-D4_atoms_Å": "Ir 0.000 0.000 0.000; O -1.339 -1.026 -1.174; O 1.446 -1.279 -0.567; O -0.494 -1.219 1.512; O -1.380 1.288 0.603; O 1.356 1.010 1.180; O 0.433 1.158 -1.556; H -2.240 1.021 0.240; H 1.054 -1.918 -1.184; H 0.861 1.629 1.738; H 1.229 1.685 -1.363; H -1.197 -0.761 -2.097; H -0.057 -0.933 2.337; O -1.410 1.501 3.333; H -1.409 1.422 2.347; H -0.785 0.813 3.636; O -1.044 -3.700 -1.123; H -0.596 -3.864 -0.264; H -1.121 -2.705 -1.163; O 0.481 -0.487 4.193; H 0.331 -1.306 4.687; H 1.401 -0.553 3.823; O -3.861 -1.037 -0.258; H -2.946 -0.984 -0.652; H -3.692 -1.008 0.710; O 3.711 -0.285 -1.613; H 2.874 -0.673 -1.235; H 4.428 -0.742 -1.149; O -3.804 -3.842 -0.615; H -3.938 -2.877 -0.481; H -2.837 -3.906 -0.791; O 0.115 -3.829 1.435; H -0.161 -2.873 1.488; H 1.088 -3.758 1.379; O 2.823 -0.465 2.826; H 2.314 0.107 2.178; H 2.910 -1.322 2.356; O 2.759 -2.765 1.209; H 3.568 -3.097 0.793; H 2.306 -2.209 0.512; O -3.012 -1.124 2.407; H -2.079 -1.198 2.058; H -3.005 -0.272 2.873; O 3.056 2.217 -0.499; H 2.462 1.838 0.206; H 3.426 1.413 -0.924; O 0.077 -0.167 -3.829; H 0.303 0.361 -3.013; H 0.677 -0.926 -3.804"}, {"species": "[Ir(OH)₅(H₂O)]²⁻", "spin": "singlet", "spins_tried": ["singlet"], "coordination_number": 6, "shape": "octahedral", "opposite_each_other": ["H₂O and OH", "OH and OH", "OH and OH"], "bonds_to_the_centre": [{"donor": "OH", "B3LYP-D4_lengths_Å": [2.032, 2.078, 2.081, 2.082, 2.084], "ωB97M-V_bond_orders": [0.52, 0.42, 0.42, 0.42, 0.42]}, {"donor": "H₂O", "B3LYP-D4_lengths_Å": [2.152], "ωB97M-V_bond_orders": [0.26]}], "ωB97M-V_charges_e": {"Ir": 1.28, "OH, on average": -0.69, "H₂O": 0.15}, "most_positive_proton": {"on": "O", "ωB97M-V_charge_e": 0.426, "B3LYP-D4_bond_length_Å": 0.974}, "ωB97M-V_levels_eV": {"highest filled": -7.245, "lowest empty": 0.9}, "ωB97M-V_dipole_D": 6.87, "ωB97M-V_SMD_solvation_energy_kJ_per_mol": -991.7, "B3LYP-D4_zero_point_energy_kJ_per_mol": 232.1, "symmetry_number": 4, "searched": {"relaxations by the learned potential": 396, "constitutions ranked by DFT": 12, "forms that DFT began to relax": 13}, "B3LYP-D4_harmonic_wavenumbers_cm⁻¹": "65 110 136 154 181 185 190 200 204 206 210 215 224 250 283 365 441 442 492 494 524 584 663 781 806 813 826 874 1595 3690 3752 3755 3759 3772 3776 3785", "B3LYP-D4_atoms_Å": "Ir 0.000 0.000 0.000; O -2.029 -0.114 0.451; O -0.093 -1.899 -0.853; O 2.030 0.037 -0.462; O 0.365 -1.002 1.869; O 0.147 1.864 0.908; O -0.380 0.944 -1.759; H -0.451 -0.974 2.399; H -1.027 -2.136 -0.938; H -0.001 2.511 0.202; H 0.485 1.057 -2.182; H -2.299 0.762 0.764; H 2.382 0.857 -0.086; H 0.496 -1.948 1.673", "its_clusters_with_outer_waters": [{"hydrogen_bonds_given_to_the_outer_waters": 6, "hydrogen_bonds_taken_from_them": 10, "ωB97M-V_charge_on_them_e": -0.87, "B3LYP-D4_bonds_to_the_centre_Å": {"OH": [2.05, 2.077, 2.077, 2.08, 2.081], "H₂O": [2.118]}, "ωB97M-V_chemical_potential_less_that_with_no_outer_waters_kJ_per_mol": -90.1}, {"hydrogen_bonds_given_to_the_outer_waters": 5, "hydrogen_bonds_taken_from_them": 10, "ωB97M-V_charge_on_them_e": -0.87, "B3LYP-D4_bonds_to_the_centre_Å": {"OH": [2.05, 2.073, 2.078, 2.081, 2.084], "H₂O": [2.123]}, "ωB97M-V_chemical_potential_less_that_with_no_outer_waters_kJ_per_mol": -95.5}, {"hydrogen_bonds_given_to_the_outer_waters": 5, "hydrogen_bonds_taken_from_them": 10, "ωB97M-V_charge_on_them_e": -0.92, "B3LYP-D4_bonds_to_the_centre_Å": {"OH": [2.047, 2.071, 2.075, 2.08, 2.08], "H₂O": [2.125]}, "ωB97M-V_chemical_potential_less_that_with_no_outer_waters_kJ_per_mol": -88.6}], "the_first_cluster's_B3LYP-D4_atoms_Å": "Ir 0.000 0.000 0.000; O -2.064 0.248 -0.073; O -0.184 -1.625 -1.287; O 2.058 -0.266 0.080; O -0.160 -1.157 1.767; O 0.154 1.620 1.290; O 0.155 1.199 -1.655; H -1.095 -1.133 2.094; H -0.667 -1.290 -2.062; H 0.048 2.430 0.763; H 1.067 1.123 -1.991; H -2.405 -0.239 -0.837; H 2.403 0.265 0.819; H 0.108 -2.116 1.692; O 5.500 -2.975 0.695; H 4.529 -2.915 0.499; H 5.588 -3.753 1.264; O -1.483 0.108 -3.397; H -1.018 0.031 -4.242; H -0.838 0.584 -2.785; O 2.836 -2.752 0.164; H 2.560 -1.775 0.198; H 2.601 -3.001 -0.760; O 2.515 1.528 2.413; H 1.585 1.611 2.025; H 2.410 0.959 3.190; O 0.635 -3.700 1.506; H 1.461 -3.459 1.015; H -0.035 -3.897 0.808; O -1.314 -3.809 -0.446; H -2.149 -3.584 -0.010; H -0.941 -2.926 -0.781; O -0.517 3.652 -0.859; H -0.218 2.772 -1.229; H -1.439 3.462 -0.577; O -2.751 -0.587 2.328; H -2.460 0.217 2.816; H -2.642 -0.303 1.370; O 1.777 -2.998 -2.374; H 1.383 -3.855 -2.594; H 1.020 -2.457 -1.976; O -1.568 1.758 3.268; H -0.895 1.714 2.513; H -1.044 1.668 4.077; O 2.989 0.527 -2.229; H 3.570 1.288 -2.084; H 2.709 0.230 -1.304; O -3.020 2.693 -0.013; H -2.676 1.743 -0.066; H -3.698 2.755 -0.701"}], "run_times": ["a search by a learned potential (OrbMol-v2, with a cheap continuum), with single points by B3LYP-D4 in C-PCM water in PySCF, 3 runs (3 to 14 atoms): 18 to 137 s each on 8 vCPUs (AMD EPYC).", "relaxation of the likeliest forms by B3LYP-D4 in C-PCM water, in PySCF, 5 runs (13 to 14 atoms): 368 to 749 s each on 8 vCPUs (AMD EPYC).", "a search by a learned potential (OrbMol-v2, with a cheap continuum), with single points and forces by B3LYP-D4 in C-PCM water in PySCF, 3 runs (13 to 14 atoms): 95 to 133 s each on 8 vCPUs (AMD EPYC, Intel Xeon).", "a search by a learned potential (OrbMol-v2, with a cheap continuum and a closed-shell stand-in for the centre), with single points and forces by B3LYP-D4 in C-PCM water in PySCF, 2 runs (13 to 14 atoms): 111 to 144 s each on 8 vCPUs (AMD EPYC, Intel Xeon).", "relaxation of the likeliest forms by B3LYP-D4 in C-PCM water, in PySCF (3 atoms): 17 s on 4 vCPUs (AMD EPYC).", "vibrations by B3LYP-D4 in C-PCM water, in PySCF, 2 runs (2 to 3 atoms): 5 to 7 s each on 4 vCPUs (AMD EPYC).", "def2-TZVPD single points in PySCF, in four functionals in SMD water, and in ωB97M-V also in C-PCM and a vacuum, 7 runs (2 to 14 atoms): 5 to 408 s each on 4 vCPUs (AMD EPYC).", "vibrations by B3LYP-D4 in C-PCM water, in PySCF, 2 runs (13 to 14 atoms): 242 to 248 s each on 16 vCPUs (AMD EPYC).", "a search of outer waters by a learned potential (OrbMol-v2, with a cheap continuum), 6 runs (49 to 50 atoms): 513 to 1,255 s each on 32 vCPUs (AMD EPYC, Intel Xeon).", "relaxation with outer waters by B3LYP-D4 in C-PCM water, in PySCF, 12 runs (49 to 50 atoms): 525 to 1,596 s each on 16 vCPUs (AMD EPYC, Intel Xeon).", "a search of outer waters by a learned potential (OrbMol-v2, with a cheap continuum), with a closed-shell stand-in for the centre, 6 runs (49 to 50 atoms): 726 to 1,657 s each on 32 vCPUs (AMD EPYC, Intel Xeon).", "vibrations with outer waters by B3LYP-D4 in C-PCM water, in PySCF, 15 runs (49 to 50 atoms): 1,093 to 2,352 s each on 32 vCPUs (AMD EPYC, Intel Xeon).", "def2-TZVPD single points in PySCF, in three functionals in SMD water, 6 runs (49 to 50 atoms): 812 to 1,221 s each on 16 vCPUs (AMD EPYC, Intel Xeon).", "relaxation by B3LYP-D4 in C-PCM water, in PySCF (2 atoms): 17 s on 4 vCPUs (AMD EPYC)."]}